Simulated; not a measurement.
{"formula": "GdCrBr6", "space_group": "C2", "property": "magnetic ordering temperature, exchange couplings and magnons", "method": {"name": "r²SCAN+U+rVV10 (U = 1 eV on Cr) fit to collinear orders' energies, with a classical Monte Carlo", "program": "The DFT code and UppASD 6.0.2", "known_error": "On oxides and fluorides with a U it was mostly too low, and came within a quarter of the measured ordering temperature for 7 of 9 in our first test but only 1 of 11 in a second, where it gave 0.1 to 2 times the measured one, and it was far too high for a ferromagnetic iodide."}, "notes": ["These values belong to the calculated collinear order, which may well not be the real one, and another order would have others.", "The couplings are from the energies of collinear orders, with the relaxed crystal held. 27 runs were made, in cells of up to 32 atoms. The k-meshes have 12 to 36 points.", "The model leaves out anisotropy, which can hold a collinear order against a small gain.", "The Curie–Weiss temperature is much rougher than an ordering temperature, and can have the wrong sign where couplings compete.", "A coupling's neighbours are the number of such pairs that an atom of its first site has, on average.", "With a U the couplings and magnons may still be too strong. Classical spins order too low, which can hide that in the temperature.", "The remaining notes are on the crystal's structure and ground state.", "In our tests on five chlorides and bromides, the gap in r²SCAN with a U was up to 1.5 eV too narrow.", "r²SCAN+U+rVV10 can choose the wrong magnetic order, or give one to a crystal that really has none."], "caution": "Some of these results are doubtful; see the notes after them.", "values": {"curie_temperature_K": null, "mean_field_temperature_K": null, "curie_weiss_temperature_K": -0.79, "model_keeps_the_order": false, "magnon_bandwidth_meV": null, "mean_spins_with_what_they_induce_μB": {"Gd": 7.0, "Cr": 3.0}, "chief_couplings": [{"pair": "Gd–Cr", "distance_Å": 3.89, "neighbours": 1, "spins": "opposed", "J_meV": -0.28}, {"pair": "Gd–Cr", "distance_Å": 3.91, "neighbours": 2, "spins": "opposed", "J_meV": -0.09}, {"pair": "Gd–Cr", "distance_Å": 6.62, "neighbours": 2, "spins": "opposed", "J_meV": 0.03}, {"pair": "Gd–Cr", "distance_Å": 7.67, "neighbours": 2, "spins": "opposed", "J_meV": -0.02}, {"pair": "Gd–Cr", "distance_Å": 7.79, "neighbours": 2, "spins": "opposed", "J_meV": 0.0}, {"pair": "Cr–Cr", "distance_Å": 6.61, "neighbours": 2, "spins": "parallel", "J_meV": 0.15}, {"pair": "Cr–Cr", "distance_Å": 6.75, "neighbours": 4, "spins": "parallel", "J_meV": 0.19}, {"pair": "Cr–Cr", "distance_Å": 6.75, "neighbours": 2, "spins": "parallel", "J_meV": 0.16}, {"pair": "Cr–Cr", "distance_Å": 7.69, "neighbours": 2, "spins": "parallel", "J_meV": -0.13}, {"pair": "Gd–Gd", "distance_Å": 6.75, "neighbours": 2, "spins": "parallel", "J_meV": -0.02}, {"pair": "Gd–Gd", "distance_Å": 6.75, "neighbours": 4, "spins": "parallel", "J_meV": -0.01}]}, "structure": {"cell": {"a": 6.755, "b": 11.694, "c": 6.614, "beta": 109.77}, "sites": [["Gd", "2a", 0, 0, 0], ["Cr", "2a", 0, 0.3324, 0], ["Br", "4c", 0.2246, 0.3304, 0.763], ["Br", "4c", 0.231, 0.1824, 0.2461], ["Br", "4c", 0.2285, 0.4842, 0.2428]], "relaxed_in": "r²SCAN+U+rVV10 (U = 1 eV on Cr)", "starting_structure": "a calculated one from the Open Quantum Materials Database"}, "ground_state": {"method": "r²SCAN+U+rVV10", "program": "dft", "energy_above_hull_meV_per_atom": 38, "magnetic_order": "ferrimagnetic", "kind_of_order_is_decided_in_this_method": false}, "notes_on_the_results": {"notes": ["They are fitted to E = −Σ J e·e over pairs of unit vectors, so a positive J favours parallel spins. There are 14 couplings, out to 7.8 Å, which take in those of longer bonds. Of the couplings, 3 are too small to tell from none, and taken as none. The fit misses the energies by 0.01 meV per spin, where those energies span 0.83 meV per spin.", "All of one atom's couplings add up to: Gd +0.37, Cr +1.58 meV. In such a sum each counts as positive where it favours this order. In the model, parallel spins lie 0.44 meV per spin above this order, with the structure held.", "Cooled in UppASD, the model ends in a spiral or canted state, 0.02 meV per spin below this order. That gain is 4.7% of the cooled state's energy. In that state the Cr–Cr pairs at 6.61 Å that are parallel in this order have a mean cosine of +0.17, and the Cr–Cr pairs at 7.69 Å that are parallel in this order have a mean cosine of −0.39.", "In a classical Monte Carlo (UppASD) the cooled state orders at 2.9 K, against 5.1 K in mean field. Since that state isn't the collinear order that was calculated, neither of its temperatures is given as a value. In a ferrimagnet the Curie–Weiss temperature describes only the susceptibility far above the transition, and says little about the transition itself.", "With the same couplings, quantum spins that all had one S would have mean-field and Curie–Weiss temperatures (S + 1)/S times as large as these classical ones. But the model's moments differ in size, and if the real spins do too, no such factor holds.", "The remaining notes are on the crystal's structure and ground state.", "The magnetic order is undecided, since the lowest states are too close to rank with confidence.", "The gap depends on the order: in r²SCAN+U+rVV10 and on the same k-points, another state, with opposed spins and no net moment, has a gap that is 0.17 eV wider."]}, "run_times": {"this_property": ["r²SCAN+U+rVV10 single point, 5 runs (spin-polarised): from 30 s (8 atoms, 36 k-points) to 49 s (16 atoms, 18 k-points) on 4 vCPUs (Intel Xeon), summing to 3.2 min.", "r²SCAN+U+rVV10 single point, 22 runs (spin-polarised): from 5 s to 25 s (both of those: 16 atoms, 24 k-points) on 16 vCPUs, summing to 5.5 min.", "UppASD, classical Heisenberg Monte Carlo temperature scan with the model's ground state (2 spins and 17 couplings per cell, supercells of some thousands of spins): 2.4 min on 16 vCPUs (AMD EPYC).", "Together these used 2.3 vCPU-hours."]}}